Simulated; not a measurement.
{"formula": "La2YAs2", "space_group": "P4/mbm", "property": "a calculation that gave no result", "of": {"calculation": "magnetocrystalline anisotropy", "settings": {"functional": "r2SCAN", "self-consistent": false}}, "method": {"name": "magnetocrystalline anisotropy, for the crystal as relaxed in r²SCAN+rVV10", "program": "dft"}, "caution": "The crystal's structure or ground state is in some doubt; see the notes after the results.", "structure": {"cell": {"a": 8.034, "c": 4.201}, "sites": [["La", "4g", 0.1488, 0.6488, 0], ["Y", "2b", 0, 0, 0.5], ["As", "4h", 0.3404, 0.8404, 0.5]], "relaxed_in": "r²SCAN+rVV10", "starting_structure": "a calculated one from the Alexandria database"}, "ground_state": {"method": "r²SCAN+rVV10", "program": "dft", "energy_above_hull_meV_per_atom": 24, "magnetic_order": "ferromagnetic", "kind_of_order_is_decided_in_this_method": false}, "notes_on_the_results": {"notes": ["The anisotropy is not settled, since the spins' response to spin–orbit coupling could not be solved.", "The remaining notes are on the crystal's structure and ground state.", "The magnetic order is undecided, since the lowest states are too close to rank with confidence. DFT often gives a metal weak moments that the real one lacks, so this one's may not be real."]}, "run_times": {"this_calculation": ["r²SCAN single point with force-theorem magnetic anisotropy, stopped by an error (10 atoms, 225 k-points, spin-polarised): 44 s on 16 vCPUs (AMD EPYC)."]}}